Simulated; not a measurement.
{"formula": "CrNbS5", "space_group": "P2_1/m", "property": "electric field gradients and quadrupole couplings", "method": {"name": "r²SCAN+rVV10", "program": "dft", "known_error": "In our tests on 74 crystals, none a known magnet or with a U, 83 quadrupole couplings lay typically 10% from the measured ones, but small ones can be far off, and in four salts with nearly degenerate d orbitals Fe's Mössbauer splittings were mostly 1.6 to 3 times too large."}, "notes": ["The gradients are for atoms at rest. Vzz is the tensor's principal value of largest size. A coupling is the size of eQVzz/h, for the isotope's tabulated quadrupole moment Q (Stone, IAEA, INDC(NDS)-0833, 2021). A site's number counts its element's sites in the structure's order.", "The gradients are those of the magnetic state, whose order, uneven filling of the orbitals or slight distortion can give a site a gradient or an asymmetry that the structure's symmetry forbids. Where it makes a site's atoms differ, the largest is given. An NQR line leaves out the hyperfine field of that order, which would split it.", "The remaining notes are on the crystal's structure and ground state.", "Without a U, r²SCAN+rVV10 can turn an insulating sulfide or selenide with moments into a metal, as r²SCAN did GaV₄S₈ in our tests, though most such metals had no gap in HSE06 either.", "r²SCAN+rVV10 can give a metal moments that are too large, or that the real one lacks, and can choose the wrong order."], "caution": "Some of these results are doubtful; see the notes after them.", "structure": {"cell": {"a": 8.683, "b": 3.394, "c": 9.926, "beta": 116.26}, "sites": [["Cr", "2e", 0.0752, 0.25, 0.3981], ["Nb", "2e", 0.7699, 0.25, 0.86], ["S", "2e", 0.0153, 0.25, 0.1344], ["S", "2e", 0.1365, 0.25, 0.6499], ["S", "2e", 0.3421, 0.25, 0.0162], ["S", "2e", 0.4699, 0.25, 0.2478], ["S", "2e", 0.7242, 0.25, 0.5868]], "relaxed_in": "r²SCAN+rVV10", "starting_structure": "a calculated one from the Alexandria database"}, "values": {"sites": {"Cr": {"Vzz_1e21_V_per_m2": 1.53, "asymmetry": 0.26, "isotope": "53Cr", "quadrupole_coupling_size_MHz": 5.54, "highest_NQR_line_MHz": 2.8}, "Nb": {"Vzz_1e21_V_per_m2": 3.05, "asymmetry": 0.28, "Vzz_axis": "along b", "isotope": "93Nb", "quadrupole_coupling_size_MHz": 23.6, "highest_NQR_line_MHz": 3.91}, "S1": {"Vzz_1e21_V_per_m2": -2.51, "asymmetry": 0.8, "isotope": "33S", "quadrupole_coupling_size_MHz": 4.21, "highest_NQR_line_MHz": 2.32}, "S2": {"Vzz_1e21_V_per_m2": -2.67, "asymmetry": 0.67, "isotope": "33S", "quadrupole_coupling_size_MHz": 4.47, "highest_NQR_line_MHz": 2.4}, "S3": {"Vzz_1e21_V_per_m2": 16.6, "asymmetry": 0.14, "isotope": "33S", "quadrupole_coupling_size_MHz": 27.9, "highest_NQR_line_MHz": 14.0}, "S4": {"Vzz_1e21_V_per_m2": 18.5, "asymmetry": 0.09, "isotope": "33S", "quadrupole_coupling_size_MHz": 31.1, "highest_NQR_line_MHz": 15.6}, "S5": {"Vzz_1e21_V_per_m2": 3.6, "asymmetry": 0.86, "isotope": "33S", "quadrupole_coupling_size_MHz": 6.04, "highest_NQR_line_MHz": 3.37}}}, "ground_state": {"method": "r²SCAN+rVV10", "program": "dft", "energy_above_hull_meV_per_atom": 4, "magnetic_order": "ferromagnetic", "kind_of_order_is_decided_in_this_method": false}, "notes_on_the_results": {"notes": ["By Löwdin's projections, Nb's d orbitals hold 3.94 electrons, and dxy + dx²−y² − (dxz + dyz)/2 − dz² is +0.05, with z along the axis of Vzz. These counts move charge from anions to cations, so they compare only between sites with like neighbours, and to about 0.03 electron. A positive imbalance makes Vzz more positive, but uneven p orbitals, which aren't counted, often outweigh it.", "At Cr, S1, S2, S3, S4 and S5, a coarser mesh of k-points may change the gradient by up to a quarter, or by 0.04 × 10²¹ V/m² where it is small.", "Where the asymmetry is near 1, Vzz's sign and axis say little.", "The remaining notes are on the crystal's structure and ground state.", "The magnetic order is undecided, since the lowest states are too close to rank with confidence."]}, "run_times": {"this_property": ["r²SCAN+rVV10 single point with electric field gradients, 2 runs (14 atoms, spin-polarised): 37 s (320 k-points) and 65 s (704 k-points) on 16 vCPUs (AMD EPYC).", "r²SCAN+rVV10 single point (14 atoms, 384 k-points, spin-polarised): 53 s on 16 vCPUs (AMD EPYC).", "Together these used 41 vCPU-minutes."]}}